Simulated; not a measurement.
{"formula": "Hf2Ta2Al3", "space_group": "P6/mmm", "property": "plasma frequency and Fermi velocity", "method": {"name": "r²SCAN", "program": "The DFT code and BoltzTraP2 26.3.1", "known_error": "In our tests on 28 metals, its plasma frequencies missed the measured ones by 13% in the median and were mostly too high, most of all in the magnets Fe and FeSn, at 1.7 and 2.6 times the measured."}, "notes": ["BoltzTraP2 interpolated the bands from 5850 irreducible k-points. The sums over the Fermi surface are at 300 K, without spin–orbit coupling. The plasma frequency is Drude's, unscreened. All electrons are taken to have one mean free path λ, which isn't calculated. Correlations that make electrons heavier are left out."], "structure": {"cell": {"a": 5.205, "c": 5.289}, "sites": [["Hf", "2c", "1/3", "2/3", 0], ["Ta", "2e", 0, 0, 0.2377], ["Al", "3g", 0.5, 0, 0.5]], "relaxed_in": "r²SCAN", "starting_structure": "a calculated one, made by putting other elements into a structure from the Materials Project or the Crystallography Open Database and relaxing it with the learned potential PET-OMat"}, "values": {"plasma_frequency_eV": 3.29, "rms_fermi_velocity_1e5_m_per_s": 3.87, "resistivity_times_mean_free_path_1e-16_ohm_m2": 18.7, "lowest_plasma_frequency_eV": 2.7, "highest_plasma_frequency_eV": 3.54, "resistivity_times_mean_free_path_along_best_axis_1e-16_ohm_m2": 16.0, "resistivity_times_mean_free_path_along_worst_axis_1e-16_ohm_m2": 28.0}, "ground_state": {"method": "r²SCAN", "program": "dft", "energy_above_hull_meV_per_atom": 0, "magnetic_order": "none"}, "notes_on_the_results": {"notes": ["The plasma frequency is 3.54 eV in the ab plane and 2.70 along c, with a root mean square of 3.29. On their own k-mesh, these sums have 0.49 states per eV and atom at the Fermi level.", "The resistivity times λ is 16.0 × 10⁻¹⁶ Ω m² in the ab plane and 28.0 along c, with a harmonic mean of 18.7."]}, "run_times": {"this_property": ["r²SCAN single point with band energies, 2 runs (7 atoms, 8×8×8 k-mesh): 12 s (bands at 60 k-points) and 13 s (bands at 147 k-points) on 4 vCPUs (AMD EPYC).", "r²SCAN single point with band energies, 11 runs (7 atoms, 8×8×8 k-mesh): from 7 s (bands at 360 k-points) to 25 s (bands at 1,950 k-points) on 16 vCPUs (AMD EPYC), summing to 2.7 min.", "BoltzTraP2, band interpolation and Boltzmann transport, 5 runs (7 atoms, 6 bands): from 5 s (60 irreducible k-points) to 42 s (2,160 irreducible k-points) on 4 vCPUs (AMD EPYC), summing to 68 s.", "BoltzTraP2, band interpolation and Boltzmann transport (7 atoms, 6 bands, 5,850 irreducible k-points): 3.9 min on 32 vCPUs (AMD EPYC).", "Together these used 2.9 vCPU-hours."]}}